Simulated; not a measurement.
{"formula": "Tl3Cd2MnF9", "space_group": "P-3m1", "property": "magnetic ordering temperature, exchange couplings and magnons", "method": {"name": "r²SCAN+U (U = 1.7 eV on Mn) fit to collinear orders' energies, with a classical Monte Carlo", "program": "The DFT code and UppASD 6.0.2", "known_error": "On oxides and fluorides with a U it was mostly too low, and came within a quarter of the measured ordering temperature for 7 of 9 in our first test but only 1 of 11 in a second, where it gave 0.1 to 2 times the measured one, and it was far too high for a ferromagnetic iodide."}, "notes": ["These values belong to the calculated collinear order, which may well not be the real one, and another order would have others.", "The couplings are from the energies of collinear orders, with the relaxed crystal held. 6 runs were made, in cells of up to 30 atoms. The k-meshes have 18 to 36 points.", "The model leaves out anisotropy, which can hold a collinear order against a small gain.", "The Curie–Weiss temperature is much rougher than an ordering temperature, and can have the wrong sign where couplings compete.", "A coupling's neighbours are the number of such pairs that an atom of its first site has, on average.", "With the same couplings, quantum spins S would have mean-field and Curie–Weiss temperatures (S + 1)/S times as large as these classical ones.", "With a U the couplings and magnons may still be too strong. Classical spins order too low, which can hide that in the temperature.", "The values leave out spin–orbit coupling.", "The remaining notes are on the crystal's structure and ground state.", "In our tests on five chlorides and bromides, the gap in r²SCAN with a U was up to 1.5 eV too narrow. We have tested no fluoride, whose gap may be several eV too narrow.", "With spin–orbit coupling a gap in r²SCAN+U is usually too narrow, so it needn't be nearer the real one than the gap without.", "r²SCAN+U can choose the wrong magnetic order, or give one to a crystal that really has none."], "caution": "Some of these results are doubtful; see the notes after them.", "structure": {"cell": {"a": 6.153, "c": 7.534}, "sites": [["Tl", "1a", 0, 0, 0], ["Tl", "2d", "1/3", "2/3", 0.3301], ["Cd", "2d", "1/3", "2/3", 0.8254], ["Mn", "1b", 0, 0, 0.5], ["F", "3e", 0.5, 0, 0], ["F", "6i", 0.1615, 0.8385, 0.6605]], "relaxed_in": "r²SCAN+U (U = 1.7 eV on Mn)", "starting_structure": "a calculated one from the Alexandria database"}, "values": {"neel_temperature_K": null, "mean_field_temperature_K": null, "curie_weiss_temperature_K": -14, "model_keeps_the_order": false, "magnon_bandwidth_meV": null, "mean_spins_with_what_they_induce_μB": {"Mn": 5.0}, "chief_couplings": [{"pair": "Mn–Mn", "distance_Å": 6.15, "neighbours": 6, "spins": "67% opposed", "J_meV": -0.59}, {"pair": "Mn–Mn", "distance_Å": 7.53, "neighbours": 2, "spins": "opposed", "J_meV": -0.09}]}, "ground_state": {"method": "r²SCAN+U", "program": "dft", "energy_above_hull_meV_per_atom": 3, "magnetic_order": "antiferromagnetic"}, "notes_on_the_results": {"notes": ["They are fitted to E = −Σ J e·e over pairs of unit vectors, so a positive J favours parallel spins. There are 2 couplings, out to 7.5 Å, which take in those of longer bonds. The fit misses the energies by 0.04 meV per spin, where those energies span 2.5 meV per spin. So large a misfit could hide weak couplings that matter, so the results are rough.", "All of one atom's couplings add up to: Mn +1.35 meV. In such a sum each counts as positive where it favours this order. In the model, parallel spins lie 2.5 meV per spin above this order, with the structure held.", "Cooled in UppASD, the model ends in a spiral or canted state, 0.29 meV per spin below this order. That gain is 30.4% of the cooled state's energy. In that state the Mn–Mn pairs at 6.15 Å that are parallel in this order have a mean cosine of −0.50, and the Mn–Mn pairs at 6.15 Å that are opposed in this order have a mean cosine of −0.50.", "In a classical Monte Carlo (UppASD) the cooled state orders at 3.5 K, against 7.5 K in mean field. Since that state isn't the collinear order that was calculated, neither of its temperatures is given as a value.", "The remaining notes are on the crystal's structure and ground state.", "The ground state's band edges weren't searched for again with spin–orbit coupling, so its gap with that may be too wide."]}, "run_times": {"this_property": ["r²SCAN+U single point, 6 runs (30 atoms, spin-polarised): from 5 s (18 k-points) to 25 s (24 k-points) on 16 vCPUs, summing to 97 s.", "UppASD, classical Heisenberg Monte Carlo temperature scan with the model's ground state (2 spins and 8 couplings per cell, supercells of some thousands of spins): 29 s on 16 vCPUs (AMD EPYC).", "Together these used 34 vCPU-minutes."]}}